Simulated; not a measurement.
{"formula": "La3Rh3Sn", "space_group": "Cmcm", "property": "Mössbauer parameters", "of": {"nucleus": "119Sn"}, "method": {"name": "r²SCAN", "program": "dft", "known_error": "In our tests its isomer shifts missed 27 measured ones by 0.12 mm/s on average, and its splittings were typically a quarter off, and too large for tin(II)."}, "notes": ["The parameters are for atoms at rest. Velocities are for the γ ray of 23.87 keV. The splitting has the sign of eQVzz, for the excited level's tabulated quadrupole moment Q of −132 mb (Stone, IAEA, INDC(NDS)-0833, 2021).", "The isomer shift is against CaSnO₃ or SnO₂, from the density at the nucleus by a straight line that is fitted to the measured shifts of 27 sites. How well it ranks similar crystals hasn't been tested.", "Spin–orbit coupling is left out, which can move the gradients at and beside Sn. In our tests it moved some heavy elements' by next to nothing, and Bi's in Bi₂Se₃ by over half."], "values": {"sites": {"Sn": {"isomer_shift_mm_per_s": 1.75, "quadrupole_splitting_mm_per_s": -0.44, "Vzz_1e21_V_per_m2": 5.32, "asymmetry": 0.01, "Vzz_axis": "at 82° to its shortest bond (to Rh)"}}}, "structure": {"cell": {"a": 4.567, "b": 10.435, "c": 13.839}, "sites": [["La", "4c", 0, 0.0127, 0.25], ["La", "8f", 0, 0.2973, 0.1032], ["Rh", "4c", 0, 0.7468, 0.25], ["Rh", "8f", 0, 0.4132, 0.5899], ["Sn", "4a", 0, 0, 0]], "relaxed_in": "r²SCAN", "starting_structure": "a calculated one from the Alexandria database"}, "ground_state": {"method": "r²SCAN", "program": "dft", "energy_above_hull_meV_per_atom": 69, "magnetic_order": "none"}, "notes_on_the_results": {"notes": ["By Löwdin's projections, Sn's valence shell holds 1.33 s and 2.83 p electrons, of which the p orbital along the axis of Vzz holds 0.95 electrons, and the two across it 0.94 each on average. These counts move charge from anions to cations, so they compare only between sites with like neighbours, and to about 0.03 electron. In our tests an imbalance of under 0.2 electron followed the gradient poorly. In a few test crystals an s electron was worth about +3.6 mm/s of shift, and a p electron −0.4."]}, "run_times": {"this_property": ["r²SCAN single point with electric field gradients, 2 runs (14 atoms): 15 s (288 k-points) and 23 s (648 k-points) on 16 vCPUs (AMD EPYC).", "r²SCAN single point (14 atoms, 288 k-points): 18 s on 16 vCPUs (AMD EPYC).", "Together these used 15 vCPU-minutes."]}}